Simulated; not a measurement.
{"formula": "La3IrC4", "space_group": "C2/m", "property": "relaxed structure and formation energy", "method": {"name": "r²SCAN", "program": "dft", "known_error": "On alloys and other crystals with few anions or none in our tests, it missed measured formation enthalpies by 0.05 eV per atom and volumes by 1.5% on average. Its competing phases and elements may have used any of our builds. Put on one zero, their energies agreed within 0.13 meV per atom in nine of ten, but about one magnetic run in fifty ended in another state."}, "notes": ["The values with spin–orbit coupling rest on a further run, with no atom moved. All the others leave it out.", "The hull is built from a list of measured and predicted phases of these elements, in the same method. Most of those were relaxed by a learned potential and then loosely by DFT, which in a few left the potential's cell as it was.", "In our tests the cohesive energies of 22 transition metals missed by 0.4 eV per atom on average, and a compound carries its elements' errors in proportion.", "The states at the Fermi level are averaged over about 0.1 eV.", "A label such as La1 counts that element's sites, in the structure's order.", "The formation energy is relative to double hcp La, fcc Ir and graphite.", "Our list of phases has no other structure of this formula, so none was compared."], "structure": {"cell": {"a": 16.854, "b": 3.888, "c": 4.46, "beta": 98.91}, "sites": [["La", "2a", 0, 0, 0], ["La", "4i", 0.1752, 0, 0.7122], ["Ir", "2d", 0, 0.5, 0.5], ["C", "4i", 0.3301, 0, 0.7749], ["C", "4i", 0.3993, 0, 0.6685]], "relaxed_in": "r²SCAN", "before_relaxation": {"source": "a guess, made by putting other elements into a known structure and scaling its cell", "space_group": "C2/m", "cell": {"a": 17.169, "b": 3.832, "c": 4.389, "beta": 97.75}, "sites": [["La", "2a", 0, 0, 0], ["La", "4i", 0.1732, 0, 0.7247], ["Ir", "2d", 0, 0.5, 0.5], ["C", "4i", 0.3339, 0, 0.7708], ["C", "4i", 0.4036, 0, 0.6602]]}}, "values": {"formation_energy_eV_per_atom": -0.439, "energy_above_hull_meV_per_atom": 4, "cohesive_energy_eV_per_atom": 6.61, "band_gap_eV": 0.0, "states_at_fermi_level_per_eV_per_atom": 0.2, "unenhanced_sommerfeld_coefficient_mJ_per_K2_per_mol_of_atoms": 0.47, "density_g_per_cm3": 7.56, "volume_Å3_per_atom": 18.05, "magnetic_order": "none", "formation_energy_with_spin_orbit_eV_per_atom": -0.434, "band_gap_with_spin_orbit_eV": 0.0, "states_at_fermi_level_with_spin_orbit_per_eV_per_atom": 0.2, "dimensions_of_bonding": 3, "is_polar": false, "nearest_neighbours_Å": {"C–C": 1.33, "Ir–C": 1.96, "La–C": 2.58}, "neighbours": {"La1": "4 C at 2.84 Å, 4 Ir at 2.96 Å and 6 La (2 at 3.40, 2 at 3.89 and 2 at 3.99 Å) [4 more C at 3.48 Å]", "La2": "7 C at 2.58 to 3.01 Å, 8 La (1 at 3.40 and 7 at 3.84 to 3.99 Å) and 2 Ir at 3.54 Å", "Ir": "2 C at 1.96 Å (180° apart) and 8 La (4 at 2.96 and 4 at 3.54 Å)", "C1": "1 C at 1.33 Å and 5 La (1 at 2.58, 2 at 2.91 and 2 at 3.01 Å)", "C2": "1 C at 1.33 Å, 1 Ir at 1.96 Å (C–C–Ir 178°) and 4 La (2 at 2.75 and 2 at 2.84 Å)"}, "shortest_distances_of_other_pairs_Å": {"Ir–Ir": 3.89}, "lowest_mixture_of_other_formulas": [{"formula": "LaC2", "space_group": "C2/c", "share_of_atoms": 0.75, "formation_energy_eV_per_atom": -0.324, "structure_is_from": "Alexandria"}, {"formula": "LaIr", "space_group": "P6_3/mmc", "share_of_atoms": 0.25, "formation_energy_eV_per_atom": -0.8, "structure_is_from": "Alexandria"}], "energy_above_that_mixture_meV_per_atom": 4}, "notes_on_the_results": {"notes": ["DFT reaches this structure both by itself and after a learned potential has taken the relaxation's first steps. No distortion of lower symmetry was looked for, except any that an order of spins or orbitals brings, so the crystal may be unstable against one.", "Through its 4 C, La1 shares edges with 4 La, and corners with 4 La (La–C–La 169°). Through its 7 C, La2 shares faces with 2 La, edges with 7 La, and corners with 6 La. That count leaves out Ir.", "The LaC₂ in the mixture lies 2 meV per atom below a measured form, which is in space group I4/mmm (COD 4124622).", "The relaxed crystal is itself among the listed phases, one from Alexandria.", "No lower state came from starting with parallel spins.", "It has no gap, as the valence and conduction bands overlap, by at least 0.47 eV.", "With spin–orbit coupling it has no gap, as the valence and conduction bands overlap by at least 0.43 eV. Without it there is none, as they overlap by at least 0.47 eV. The two overlaps come from different k-points, so a change in them needn't all be the coupling's."]}, "run_times": {"relaxation_and_ground_state": ["The learned potential PET-MAD, first guess at the structure, which DFT may not use (8 atoms): 16 s on 4 vCPUs (AMD EPYC).", "r²SCAN single point, 5 runs (8 atoms): from 10 s (243 k-points, light settings) to 34 s (243 k-points, spin-polarised, light settings) on 4 vCPUs (Intel Xeon), summing to 1.9 min.", "r²SCAN single point (8 atoms, 675 k-points): 8 s on 16 vCPUs (AMD EPYC).", "r²SCAN relaxation (8 atoms, 280 k-points, 7 steps): 9 s on 16 vCPUs (AMD EPYC).", "r²SCAN relaxation (8 atoms, 120 k-points, 6 steps): 37 s on 4 vCPUs (Intel Xeon).", "r²SCAN single point with band energies, 2 runs (8 atoms, 320 k-points): 7 s (bands at 432 k-points) and 16 s (bands at 1,503 k-points) on 16 vCPUs (AMD EPYC).", "r²SCAN single point with band energies, 2 runs (8 atoms, 320 k-points, bands at 52 k-points): 22 to 32 s each on 4 vCPUs (Intel Xeon).", "r²SCAN single point with density of states (8 atoms, 144 k-points, 1,152-point k-mesh for the density of states): 7 s on 16 vCPUs (AMD EPYC).", "r²SCAN+SOC single point with density of states (8 atoms, 144 k-points, 1,152-point k-mesh for the density of states): 31 s on 16 vCPUs (Intel Xeon).", "r²SCAN+SOC single point with band energies (8 atoms, 144 k-points, bands at 14 k-points): 17 s on 16 vCPUs (Intel Xeon).", "Together these used 40 vCPU-minutes."]}}